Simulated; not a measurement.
{"formula": "Y2TiGe2", "space_group": "P4/mbm", "property": "altermagnetism and spin splitting", "method": {"name": "r²SCAN", "program": "dft", "known_error": "Its classing of a given order agreed with a second analysis for all 137 antiferromagnets in our tests, so it is as sure as the calculated order and structure."}, "notes": ["In the calculated order, spins are opposed in all of the Ti–Ti pairs at 4.25 Å and in none at 5.08 Å. The real crystal's pattern can be another.", "The remaining notes are on the crystal's structure and ground state.", "r²SCAN can give a metal moments that are too large, or that the real one lacks, and can choose the wrong order."], "values": {"is_altermagnet": false, "largest_spin_moment_within_a_sphere_μB": 1.44, "best_other_order_less_best_altermagnet_meV_per_magnetic_atom": -147}, "structure": {"cell": {"a": 7.179, "c": 4.25}, "sites": [["Y", "4g", 0.1777, 0.6777, 0], ["Ti", "2b", 0, 0, 0.5], ["Ge", "4h", 0.3739, 0.8739, 0.5]], "relaxed_in": "r²SCAN", "starting_structure": "a calculated one from the Alexandria database"}, "ground_state": {"method": "r²SCAN", "program": "dft", "energy_above_hull_meV_per_atom": 79, "magnetic_order": "antiferromagnetic"}, "notes_on_the_results": {"notes": ["It isn't an altermagnet, since a translation takes one spin's atoms to the other's, which makes the two spins' bands the same at every k-point. Of the orders that were searched, the best altermagnet lies 147 meV per Ti higher. That compares the best order of each sort on the structure and k-points of the search's rougher runs, and so leaves out what each gains by relaxing."]}}